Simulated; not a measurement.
{"formula": "Ti2FeNiSb2", "space_group": "R3m", "property": "Pockels effect", "method": {"name": "r²SCAN perturbation theory for χ⁽²⁾, the Raman tensors, the Born charges and the vibrations at Γ, in a clamped cell at 0 K and at low optical frequency", "program": "The DFT code, with our own scripts for combining those by Veithen, Gonze and Ghosez's formula", "known_error": "In our tests on three crystals whose gaps in r²SCAN are under 1.5 eV, CdSe's r was 0.9 times the measured one, GaAs's 1.4 times, and CuCl's had the wrong sign."}, "notes": ["r is in Voigt's notation, with x along a and z along c. Symmetry gives the entries that aren't listed, and all change sign in the inverted crystal.", "Each largest value is over all polarisations of the light and directions of the field. The field's sense, which isn't given, is the one that makes r positive, and its parts' signs follow that.", "A field E changes the refractive index n by −n³rE/2.", "The values leave out spin–orbit coupling."], "caution": "The crystal's structure or ground state is in some doubt; see the notes after the results.", "structure": {"cell": {"a": 4.176, "c": 20.228}, "sites": [["Ti", "3a", 0, 0, 0], ["Ti", "3a", 0, 0, 0.4927], ["Fe", "3a", 0, 0, 0.1182], ["Ni", "3a", 0, 0, 0.6221], ["Sb", "3a", 0, 0, 0.2447], ["Sb", "3a", 0, 0, 0.7483]], "relaxed_in": "r²SCAN", "starting_structure": "a calculated one from the Materials Project"}, "values": {"largest_r_pm_per_V": 2.38, "largest_n3r_pm_per_V": 219, "largest_n3r_over_the_permittivity_along_the_field_pm_per_V": 7.01, "of_the_largest_r": {"light_polarised": "at θ = 55° from z and φ = −30° from x", "field": "at θ = 51° from z and φ = −30° from x", "electrons_part_pm_per_V": 1.2, "ions_part_pm_per_V": 1.19, "clamped_permittivity_along_the_field": 31.3, "vibrations_that_give_most": [{"frequency_cm-1": 271, "part_pm_per_V": 0.59, "kinetic_energy": "70% on Fe, 14% on Ti and 13% on Sb"}, {"frequency_cm-1": 266, "part_pm_per_V": 0.28, "kinetic_energy": "78% on Ti and 17% on Fe"}, {"frequency_cm-1": 251, "part_pm_per_V": 0.16, "kinetic_energy": "50% on Ti, 28% on Ni and 17% on Sb"}]}, "r_pm_per_V": {"r33": 1.86, "r13": 1.34, "r22": 1.22, "r51": 1.09}, "electrons_parts_pm_per_V": {"r33": 1.94, "r13": 0.5, "r22": 0.41, "r51": 0.51}, "ions_parts_pm_per_V": {"r33": -0.08, "r13": 0.84, "r22": 0.81, "r51": 0.58}, "refractive_indices_for_light_polarised": {"across c": 4.524, "along c": 4.49}}, "ground_state": {"method": "r²SCAN", "program": "dft", "energy_above_hull_meV_per_atom": 0, "magnetic_order": "none"}, "notes_on_the_results": {"notes": ["The electrons' response keeps r²SCAN's own gap, which is about 1.1 eV on its k-mesh, though a mesh can miss the band edges. The cell is clamped, as above its acoustic resonances, so the part that a piezoelectric strain adds is left out.", "The product n³r is largest for about the same light and field as r.", "The ratio of n³r to the clamped permittivity along the field is largest for about the same light and field as r.", "The remaining notes are on the crystal's structure and ground state.", "Without spin–orbit coupling, a narrow gap in r²SCAN of a compound of Sb, Te, Hg or Tl can be too wide as well as too narrow."]}, "run_times": {"this_property": ["r²SCAN DFPT Raman tensors and χ⁽²⁾ with their ground state (6 atoms, 6×6×6 k-mesh, 8×8×8 k-mesh for the density and further k-points of its own for the field's response): 85 s on 16 vCPUs (Intel Xeon).", "r²SCAN DFPT Γ-point phonons, permittivity and Born charges with their ground state (6 atoms, 256 k-points, further k-points of its own for the field's response): 19 s on 16 vCPUs (AMD EPYC).", "Together these used 28 vCPU-minutes."]}}